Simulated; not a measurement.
{"formula": "Y7O6F9", "space_group": "C2", "property": "relaxed structure and formation energy", "method": {"name": "r²SCAN", "program": "dft", "known_error": "On oxides and halides in our tests, it missed measured formation enthalpies by 0.07 eV per atom and volumes by 1% on average. Its competing phases and elements may have used any of our builds. Put on one zero, their energies agreed within 0.13 meV per atom in nine of ten, but about one magnetic run in fifty ended in another state."}, "notes": ["The hull is built from a list of measured and predicted phases of these elements, in the same method. Most of those were relaxed by a learned potential and then loosely by DFT, which in a few left the potential's cell as it was.", "In our tests the cohesive energies of 22 transition metals missed by 0.4 eV per atom on average, and a compound carries its elements' errors in proportion.", "A label such as Y1 counts that element's sites, in the structure's order.", "The formation energy is relative to hcp Y (ferromagnetic in r²SCAN, unlike the real metal; the moments lower that metal by about 40 meV per Y atom), O₂ molecules and F₂ molecules.", "The relaxed crystal is itself among the listed phases, one from the Materials Project.", "The gap in r²SCAN is typically 20 to 30% too narrow, by our tests."], "values": {"formation_energy_eV_per_atom": -4.252, "energy_above_hull_meV_per_atom": 13, "cohesive_energy_eV_per_atom": 6.7, "band_gap_eV": 5.6, "gap_is_direct": false, "least_direct_gap_eV": 5.66, "density_g_per_cm3": 5.1, "volume_Å3_per_atom": 13.15, "magnetic_order": "none", "dimensions_of_bonding": 3, "is_polar": true, "nearest_neighbours_Å": {"Y–O": 2.15, "Y–F": 2.23}, "neighbours": {"Y1 and Y2": "4 O at 2.21 to 2.32 Å and 4 F at 2.31 to 2.73 Å [distorted YO₄F₄ cube]", "Y3 and Y4": "4 O at 2.17 to 2.35 Å and 3 F at 2.28 to 2.50 Å [1 more F at 3.04 to 3.07 Å]", "Y5 and Y6": "3 O at 2.15 to 2.33 Å and 4 F at 2.27 to 2.40 Å [1 more F at 2.99 to 3.02 Å]", "Y7": "6 F at 2.23 to 2.42 Å and 2 O at 2.25 and 2.30 Å", "O1, O2, O3, O4 and O5": "4 Y at 2.15 to 2.32 Å", "O6": "4 Y at 2.19 to 2.35 Å", "O7": "4 Y at 2.25 to 2.33 Å", "F1 and F2": "4 Y (2 at 2.31 and 2 at 2.72 to 2.73 Å, the nearest two 128° apart)", "F3, F4 and F8": "3 Y at 2.28 to 2.58 Å", "F5, F6 and F7": "3 Y at 2.27 to 2.50 Å", "F9": "4 Y (1 at 2.29, 2 at 2.35 and 1 at 2.39 Å)", "F10": "2 Y at 2.23 and 2.25 Å (131° apart)"}, "shortest_distances_of_other_pairs_Å": {"Y–Y": 3.49}, "lowest_mixture_of_other_formulas": [{"formula": "YOF", "space_group": "R-3m", "share_of_atoms": 0.545, "formation_energy_eV_per_atom": -4.209, "structure_is_from": "the Materials Project"}, {"formula": "Y3O2F5", "space_group": "Pnma", "share_of_atoms": 0.455, "formation_energy_eV_per_atom": -4.333, "structure_is_by_analogy": true}], "energy_above_that_mixture_meV_per_atom": 13}, "structure": {"cell": {"a": 38.525, "b": 5.526, "c": 5.437, "beta": 90.17}, "sites": [["Y", "4c", 0.0352, 0.0018, 0.2102], ["Y", "4c", 0.0352, 0.5028, 0.7912], ["Y", "4c", 0.1063, 0.0326, 0.7995], ["Y", "4c", 0.1061, 0.5282, 0.2069], ["Y", "4c", 0.1764, 0.5, 0.7887], ["Y", "4c", 0.1771, 0.9743, 0.2112], ["Y", "4c", 0.2495, 0.0494, 0.7761], ["O", "2a", 0, 0.2408, 0], ["O", "2a", 0, 0.7405, 0], ["O", "4c", 0.0718, 0.2768, 0.0186], ["O", "4c", 0.0716, 0.7773, 0.9849], ["O", "4c", 0.1431, 0.7519, 0.976], ["O", "4c", 0.1451, 0.2517, 0.0319], ["O", "4c", 0.216, 0.7701, 0.9618], ["F", "2b", 0, 0.3201, 0.5], ["F", "2b", 0, 0.8191, 0.5], ["F", "4c", 0.0658, 0.1769, 0.5291], ["F", "4c", 0.0659, 0.678, 0.4732], ["F", "4c", 0.1306, 0.3685, 0.5575], ["F", "4c", 0.1325, 0.8609, 0.4572], ["F", "4c", 0.1941, 0.6153, 0.4074], ["F", "4c", 0.1947, 0.132, 0.5932], ["F", "4c", 0.2144, 0.2703, 0.047], ["F", "4c", 0.2498, 0.4238, 0.6127]], "relaxed_in": "r²SCAN", "before_relaxation": {"source": "a calculated one from the Materials Project", "space_group": "C2", "cell": {"a": 39.042, "b": 5.613, "c": 5.502, "beta": 90.07}, "sites": [["Y", "4c", 0.0353, 0, 0.2071], ["Y", "4c", 0.0353, 0.5011, 0.7925], ["Y", "4c", 0.1062, 0.0389, 0.7989], ["Y", "4c", 0.106, 0.5341, 0.2018], ["Y", "4c", 0.1764, 0.504, 0.7886], ["Y", "4c", 0.1765, 0.9786, 0.2078], ["Y", "4c", 0.2494, 0.0534, 0.777], ["O", "2a", 0, 0.238, 0], ["O", "2a", 0, 0.7378, 0], ["O", "4c", 0.072, 0.2787, 0.0209], ["O", "4c", 0.0718, 0.7793, 0.9788], ["O", "4c", 0.1432, 0.7579, 0.9698], ["O", "4c", 0.1452, 0.2576, 0.0292], ["O", "4c", 0.2161, 0.7743, 0.9641], ["F", "2b", 0, 0.3419, 0.5], ["F", "2b", 0, 0.8411, 0.5], ["F", "4c", 0.0647, 0.1733, 0.5346], ["F", "4c", 0.0646, 0.6727, 0.4643], ["F", "4c", 0.1299, 0.3814, 0.557], ["F", "4c", 0.1306, 0.876, 0.446], ["F", "4c", 0.1934, 0.6256, 0.4098], ["F", "4c", 0.1944, 0.1357, 0.59], ["F", "4c", 0.2143, 0.2748, 0.0482], ["F", "4c", 0.249, 0.4225, 0.6074]]}}, "notes_on_the_results": {"notes": ["DFT reaches this structure both by itself and after a learned potential has taken the relaxation's first steps. No distortion of lower symmetry was looked for, except any that an order of spins or orbitals brings, so the crystal may be unstable against one.", "Through its 2 to 4 O and 3 to 6 F, each Y shares edges with 6 to 10 Y, and corners with 2 to 6 Y.", "Learned potentials relaxed some other structures of this formula and put them higher, and DFT didn't calculate them. The nearest are in space groups Aem2 and Pc, and are estimated to lie about 80 and 220 meV per atom higher.", "No moments survive from a start with parallel spins.", "The band gap is indirect, from the zone-boundary point k = (0, 0, 0.5) to Γ. The least direct gap lies at Γ. Here k is in the reciprocal axes of the conventional cell."]}, "run_times": {"relaxation_and_ground_state": ["The learned potential PET-MAD, first guess at the structure, which DFT may not use (44 atoms): 15 s on 4 vCPUs (Intel Xeon).", "r²SCAN single point, 3 runs (44 atoms): from 20 s (25 k-points, spin-polarised) to 30 s (70 k-points) on 16 vCPUs (AMD EPYC), summing to 75 s.", "r²SCAN relaxation, 2 runs (44 atoms): 25 s (20 k-points, 6 steps) and 29 s (25 k-points, 7 steps) on 16 vCPUs (AMD EPYC).", "r²SCAN single point with band energies, 2 runs (44 atoms, 25 k-points): 21 s (bands at 21 k-points) and 48 s (bands at 48 k-points) on 16 vCPUs (AMD EPYC).", "Together these used 54 vCPU-minutes."]}}